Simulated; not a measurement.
{"formula": "CsBiZn2Cl8", "space_group": "R-3", "property": "spin–orbit splittings at the band edges", "method": {"name": "r²SCAN with spin–orbit coupling", "program": "dft", "known_error": "In our tests on 11 semiconductors with no atom heavier than tellurium, r²SCAN's split-off energies were typically 5% under the measured ones (in Carrier and Wei, arXiv:cond-mat/0403409), while its gaps are usually too narrow, and its spin splittings have had only one test against measurement (Sakano et al., arXiv:1205.3005)."}, "notes": ["The bands, and so the gap, were made self-consistent with spin–orbit coupling, with no atom moved.", "The crystal has an inversion, which with time reversal keeps every level twofold, so no band's spins are split.", "Coordinates of k are in the reciprocal axes of the conventional cell.", "The remaining notes are on the crystal's structure and ground state.", "Without spin–orbit coupling, the gap in r²SCAN+rVV10 of a compound of Pb, Bi or Po can be far wider than the real one, as it is in PbTe and Bi₂Te₃.", "With spin–orbit coupling a gap in r²SCAN+rVV10 is usually too narrow, so it needn't be nearer the real one than the gap without."], "caution": "The crystal's structure or ground state is in some doubt; see the notes after the results.", "structure": {"cell": {"a": 6.408, "c": 27.755}, "sites": [["Cs", "3a", 0, 0, 0], ["Bi", "3b", 0, 0, 0.5], ["Zn", "6c", 0, 0, 0.2532], ["Cl", "6c", 0, 0, 0.3318], ["Cl", "18f", 0.0093, 0.3232, 0.8897]], "relaxed_in": "r²SCAN+rVV10", "starting_structure": "a calculated one from the Alexandria database"}, "values": {"r²SCAN_gap_without_the_coupling_eV": 3.79, "r²SCAN_gap_with_the_coupling_eV": 2.74, "valence_top_at": "zone-boundary point k = (0, 0, 1.5)", "conduction_bottom_at": "zone-boundary point k = (0, 0, 1.5)", "valence_spin_splitting_meV": 0, "valence_spin_splitting_coefficient_α_eV_Å": 0, "conduction_spin_splitting_meV": 0, "conduction_spin_splitting_coefficient_α_eV_Å": 0}, "ground_state": {"method": "r²SCAN+rVV10", "program": "dft", "energy_above_hull_meV_per_atom": 21, "magnetic_order": "none"}, "notes_on_the_results": {"notes": ["Without the coupling, the conduction edge at the zone-boundary point k = (0, 0, 1.5) has three levels within 352 meV. With it, the second pair of levels there lies 1.63 eV higher than the first, and the third 1.98 eV higher. The closest fit to one threefold level has a split-off energy of 1.78 eV. That doesn't count as a value, since levels so far apart may be unrelated, and fit by chance.", "Without the coupling, the valence edge isn't a threefold level that lies clear of the other bands, so it gets no split-off energy.", "The remaining notes are on the crystal's structure and ground state.", "The crystal's relaxation moved far from the starting structure."]}, "run_times": {"this_property": ["r²SCAN single point, 2 runs (12 atoms): 8 s (32 k-points) and 18 s (196 k-points) on 4 vCPUs (Intel Xeon).", "r²SCAN single point with band energies, 3 runs (12 atoms, 32 k-points): from 16 s (bands at 15 k-points) to 22 s (bands at 51 k-points) on 4 vCPUs (Intel Xeon), summing to 55 s.", "r²SCAN+SOC single point with band energies (12 atoms, 32 k-points, with a search for the band edges over many further k-points): 15 s on 16 vCPUs (Intel Xeon).", "Together these used 9.4 vCPU-minutes."]}}